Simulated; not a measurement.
{"formula": "C15H18N2O2S", "space_group": "P-1", "property": "point defect", "of": {"defect": "N vacancy", "site_is_one_of": [["N", "2i", 0.1531, 0.3699, 0.5864], ["N", "2i", 0.1719, 0.1418, 0.4698]]}, "method": {"name": "r²SCAN+rVV10 supercell at one k-point, searched from several starting structures in PBEsol, corrected for its size, and set against HSE06's band edges", "program": "VASP 6.6.1, with our DFT code for the band edges and the permittivity, and pydefect 0.10.1 for the correction", "known_error": "Seven anion vacancies' levels were 0.6 eV from measured ones on average; formation energies were 0.5 eV off for Schottky and Frenkel pairs, nearly all in halides, and a like calculation of neutral oxygen vacancies was 0.8 eV off."}, "notes": ["Charges from +3 to −1 were calculated, in a supercell of 152 atoms whose images lie 8.7 Å apart. There, at one mean-value k-point, away from Γ, VASP relaxed 15 defect structures with PBEsol, and then, with r²SCAN+rVV10, the best at each charge that the defect held. A relaxation stops, often at its first step in the second functional, once it is predicted to gain under 4 meV more in the first or 8 meV in the second, and that gain is counted. One that runs out of steps may have up to 50 meV left. The size correction (after Kumagai and Oba) uses a static permittivity of 3.2 to 3.7 by axis.", "Only the nearest neighbours are listed, so longer bonds may be left out.", "The remaining notes are on the crystal's structure and ground state.", "In a crystal of molecules, the gap in r²SCAN+rVV10 was typically 35 to 45% narrower than by G₀W₀ in our tests."], "caution": "Some of these results are doubtful; see the notes after them.", "values": {"stable_charges": null, "transition_levels": null, "formation_energy_with_fermi_level_at_valence_band_top_eV": null, "formation_energy_with_fermi_level_in_mid_gap_eV": null}, "structure": {"cell": {"a": 7.909, "b": 7.891, "c": 11.789, "alpha": 86.65, "beta": 80.67, "gamma": 66.58}, "sites": [["C", "2i", 0.0457, 0.2266, 0.0033], ["C", "2i", 0.0592, 0.3771, 0.8206], ["C", "2i", 0.1328, 0.5776, 0.1768], ["C", "2i", 0.1504, 0.2792, 0.912], ["C", "2i", 0.1424, 0.7343, 0.9929], ["C", "2i", 0.1719, 0.9429, 0.3199], ["C", "2i", 0.2175, 0.1887, 0.5674], ["C", "2i", 0.2242, 0.9666, 0.4317], ["C", "2i", 0.2282, 0.6365, 0.084], ["C", "2i", 0.2451, 0.4647, 0.2663], ["C", "2i", 0.2509, 0.7889, 0.8921], ["C", "2i", 0.3229, 0.0396, 0.6331], ["C", "2i", 0.3234, 0.8221, 0.4966], ["C", "2i", 0.3517, 0.2295, 0.9217], ["C", "2i", 0.3714, 0.861, 0.5982], ["H", "2i", 0.0208, -0.0074, 0.3245], ["H", "2i", 0.1147, 0.152, 0.0742], ["H", "2i", 0.0883, 0.2473, 0.4234], ["H", "2i", 0.1723, 0.4987, 0.354], ["H", "2i", 0.1607, 0.907, 0.8477], ["H", "2i", 0.2368, 0.7983, 0.2948], ["H", "2i", 0.2174, 0.0242, 0.2531], ["H", "2i", 0.2797, 0.3178, 0.2527], ["H", "2i", 0.3172, 0.6748, 0.8302], ["H", "2i", 0.3642, 0.0694, 0.71], ["H", "2i", 0.3662, 0.682, 0.4672], ["H", "2i", 0.3754, 0.603, 0.0832], ["H", "2i", 0.3752, 0.4849, 0.2582], ["H", "2i", 0.3602, 0.8228, 0.9184], ["H", "2i", 0.3804, 0.1602, 1.0034], ["H", "2i", 0.3829, 0.3522, 0.9188], ["H", "2i", 0.4485, 0.1394, 0.8523], ["H", "2i", 0.4498, 0.7474, 0.6496], ["O", "2i", 0.0696, 0.653, 0.6915], ["O", "2i", 0.3694, 0.4019, 0.7136], ["N", "2i", 0.1531, 0.3699, 0.5864], ["N", "2i", 0.1719, 0.1418, 0.4698], ["S", "2i", 0.1762, 0.4552, 0.6992]], "relaxed_in": "r²SCAN+rVV10", "starting_structure": "a measured one from the Crystallography Open Database"}, "ground_state": {"method": "r²SCAN+rVV10", "program": "our DFT code", "energy_above_hull_meV_per_atom": 171, "magnetic_order": "none"}, "notes_on_the_results": {"notes": ["The band edges are HSE06's, by our DFT code, 3.9 eV apart. Aligned by the mean electrostatic potential, HSE06's valence-band top lies 0.37 eV below r²SCAN+rVV10's, and its conduction-band bottom 0.41 eV above r²SCAN+rVV10's, whose gap is 3.17 eV with the supercell's settings. Unless it is said below, a deep level stays put while those edges move, so its depth changes by that edge's shift.", "The defect's levels aren't settled, since at a charge of −1 a run didn't finish or didn't settle.", "The study goes on without counting those runs of the defect, so none of the numbers below is settled. As the Fermi level rises through the gap, the defect's charge goes from +1 to 0, then −1. (+1/0) lies 1.95 eV above the valence-band top and 2.00 eV below the conduction-band bottom. (0/−1) lies 3.70 eV above the valence-band top and 0.25 eV below the conduction-band bottom. A missing state could only deepen the donor level.", "At a charge of +1, one O atom nearby moves 1.6 Å towards the site, and then has 1 S at 1.44 Å. At a charge of 0, with one unpaired electron and 58% of the atoms' spin on two C and one N, one O atom nearby moves 1.4 Å towards the site, and then has 1 S at 1.45 Å. At a charge of −1, one H atom nearby moves 1.1 Å, and then has 1 C at 1.09 Å, while 4 other H atoms move 0.6 to 1.0 Å.", "Formation energy, not settled: 1.12 eV with the Fermi level in mid-gap (−0.82 eV at the valence-band top and 0.88 eV at the conduction-band bottom), with a chemical potential, counted from the element at 0 K, of −0.74 eV for N, in equilibrium with elemental C, solid CH₄ from the Materials Project, solid (NH₄)₂S from OQMD and solid (NH₄)₂S₅ from the Materials Project. By these energies the crystal can't form from H₂, N₂ and O₂ at 1000 K and 1 bar (−0.71 eV for H, −1.03 eV for N and −1.10 eV for O), so, of the growths that its competing phases allow, the one that needs the least of those gases is taken, whether or not it is the best. Where the energy is below zero, the defect would form until it had moved the Fermi level. These energies put the crystal 171 meV per atom above its competing phases of other formulas, so it is taken as level with them, which narrows the chemical potentials' range or fixes them.", "At a charge of +1 the defect can capture an electron from the conduction-band bottom, which frees 2.00 eV. Its luminescence isn't settled, since its levels aren't, so these numbers are only for information. The atoms then move, by 6.1 amu^½ Å in mass-weighted distance, and give 0.48 eV to phonons, so the emission peaks at 1.52 eV. Of that relaxation, 0.09 eV is the correction for the cell's size, mostly for the ions' polarisation beyond it. The motion and its forces are only those within the cell. By the forces that set off that motion, the phonons' mean energy is 116 meV, and so the Huang–Rhys factor is 4.1. That makes the band 0.55 eV wide at half its height in the cold, and 0.56 eV at 300 K. The two states' parabolas cross 1.2 eV up, which is the classical barrier to capture without light. Any error in HSE06's gap passes into these energies.", "At a charge of −1 at least one starting structure didn't settle, or rearranged the whole cell, and is left out. It didn't settle on every site, so a lower one may have been missed."]}, "run_times": {"this_property": ["Our DFT code, r²SCAN single point, 2 runs (76 atoms): 17 s (18 k-points) and 33 s (75 k-points) on 16 vCPUs (Intel Xeon).", "Our DFT code, r²SCAN single point with band energies, 3 runs (76 atoms): from 13 s (18 k-points, bands at 45 k-points) to 30 s (18 k-points, bands at 96 k-points) on 16 vCPUs, summing to 67 s.", "Our DFT code, HSE06 single point with band energies (76 atoms, 12 k-points, bands at 1 k-point): 4.8 min on 32 vCPUs (Intel Xeon).", "Our DFT code, r²SCAN DFPT Γ-point phonons, permittivity and Born charges with their ground state (76 atoms, 18 k-points, further k-points of its own for the field's response): 4.6 min on 16 vCPUs (AMD EPYC).", "pydefect, finite-size charge corrections, 15 runs: 2 to 5 s each on 4 vCPUs, summing to 47 s.", "Its runs, timed or not, include those on the perfect crystal, and any on an element, but not those behind its hull of competing phases."]}}